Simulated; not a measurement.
{"formula": "Pb4TiO6", "space_group": "Cc", "property": "piezoelectric response", "method": {"name": "r²SCAN, from the Berry phases and stresses of strained cells, the Born charges and the vibrations at Γ, at 0 K", "program": "dft", "known_error": "In our tests of r²SCAN on three crystals like wurtzite, d₃₃ was 2 to 20% from the measured one, and a soft crystal's coefficients, or those whose electrons' and atoms' parts largely cancel, can be much further off."}, "notes": ["The coefficients are the independent ones of one domain, in Voigt's notation, with x along a and y in the plane of a and b. e is for a held strain, and d for a free crystal. Both change sign in the inverted crystal.", "The values leave out spin–orbit coupling.", "The remaining notes are on the crystal's structure and ground state.", "The gap in r²SCAN is typically 20 to 30% too narrow, by our tests.", "With spin–orbit coupling a gap in r²SCAN is usually too narrow, so it needn't be nearer the real one than the gap without."], "structure": {"cell": {"a": 10.352, "b": 6.682, "c": 12.624, "beta": 106.59}, "sites": [["Pb", "4a", 0, 0.1479, 0], ["Pb", "4a", 0.0874, 0.3213, 0.3083], ["Pb", "4a", 0.2332, 0.2401, 0.6434], ["Pb", "4a", 0.3548, 0.1633, 0.9696], ["Ti", "4a", 0.3621, 0.2651, 0.2277], ["O", "4a", 0.0042, 0.3694, 0.8143], ["O", "4a", 0.073, 0.2791, 0.4838], ["O", "4a", 0.2187, 0.1066, 0.1679], ["O", "4a", 0.3084, 0.4192, 0.329], ["O", "4a", 0.3952, 0.4001, 0.1093], ["O", "4a", 0.3936, 0.1208, 0.5697]], "relaxed_in": "r²SCAN", "starting_structure": "a calculated one from the Alexandria database"}, "values": {"largest_longitudinal_e_C_per_m2": 1.0, "largest_longitudinal_d_pC_per_N": 19.9, "largest_shear_d_pC_per_N": 31.5, "size_of_hydrostatic_d_pC_per_N": 10.5, "largest_longitudinal_g_mV_m_per_N": 70.9, "largest_thickness_coupling_k2_percent": 5.3, "largest_shear_thickness_coupling_k2_percent": 7.3, "largest_clamped_film_e31f_C_per_m2": 0.63, "largest_harvesting_figure_GPa": 1.6, "e_C_per_m2": {"e11": 0.17, "e12": -0.32, "e13": 0.0, "e15": -0.15, "e24": 0.19, "e26": 0.2, "e31": -0.18, "e32": 0.49, "e33": 1.0, "e35": 0.07}, "d_pC_per_N": {"d11": 4.0, "d12": -7.4, "d13": 0.0, "d15": -7.2, "d24": 12.6, "d26": 18.6, "d31": -15.8, "d32": 5.8, "d33": 19.9, "d35": 1.7}, "elastic_constants_GPa": {"C11": 56.2, "C12": 11.8, "C13": 32.3, "C22": 51.0, "C23": 19.2, "C33": 70.5, "C44": 13.9, "C55": 19.9, "C66": 10.3, "C15": -4.9, "C25": -1.4, "C35": -1.8, "C46": 1.0}}, "ground_state": {"method": "r²SCAN", "program": "dft", "energy_above_hull_meV_per_atom": 101, "magnetic_order": "none"}, "notes_on_the_results": {"notes": ["The longitudinal e is largest in size along (x, y, z) = (0.03, 0.00, 1.00), at +1.00 C/m². Of that, +0.03 comes from the electrons with the atoms held, and +0.97 from the atoms' shifts.", "A plate's most nearly longitudinal thickness vibration has a coupling k² of up to 5.3%, with the plate's normal along (x, y, z) = (0.07, 0.00, 1.00). Along it, the static permittivity with the cell held is 28.7, and the stiffness against stretching is 70 GPa. A shear thickness vibration's k² is up to 7.3%, with the normal along (x, y, z) = (−0.61, 0.00, 0.80). Its motion is along (x, y, z) = (0.80, 0.00, 0.59), with an e of 0.54 C/m² in size and a stiffness at zero field of 16.6 GPa. The static permittivity along that normal is 25.2.", "In a film that its substrate holds in the plane, the transverse coefficient e₃₁,f, which is the charge on its faces for a stretch in the plane, is up to 0.63 C/m² in size, with the film's normal along (x, y, z) = (0.06, 0.00, 1.00). With that normal, e₃₁,f is −0.63 C/m² for a stretch along (x, y, z) = (1.00, 0.00, −0.06), against +0.20 for one across that. Of the −0.63, +0.02 comes from the electrons with the atoms held, and −0.65 from the atoms' shifts, to which the vibration at 85 cm⁻¹ (72% Pb and 22% O, by kinetic energy) gives −0.46. The harvesting figure e₃₁,f²/ε is up to 1.6 GPa, with the normal along (x, y, z) = (−0.91, 0.00, 0.41), where e₃₁,f is 0.53 C/m² in size and the film's relative permittivity is 19.6.", "In size, the largest longitudinal d is 19.9 pC/N, along (x, y, z) = (0.02, 0.00, 1.00). The largest voltage coefficient g of a plate with electrodes on its faces, which is d over the free crystal's permittivity, both along its normal, is 70.9 mV m/N, along (x, y, z) = (0.04, 0.00, 1.00). The largest shear coefficient of any cut is 31.5 pC/N in size, with the field along (x, y, z) = (−0.56, 0.00, 0.83), and the shear in a plane that contains the field. The hydrostatic coefficient, which is the polarisation that an equal pressure on all sides gives, is 10.5 pC/N in size."]}, "run_times": {"this_property": ["r²SCAN DFPT Γ-point phonons, permittivity and Born charges with their ground state (22 atoms, 42 k-points, further k-points of its own for the field's response): 2.2 min on 16 vCPUs (AMD EPYC).", "r²SCAN single point with Berry-phase polarisation, 8 runs (22 atoms, 32 k-points): 42 to 99 s each on 4 vCPUs (Intel Xeon), summing to 7.8 min.", "r²SCAN single point with Berry-phase polarisation (22 atoms, 32 k-points): 17 s on 16 vCPUs (Intel Xeon).", "Together these used 72 vCPU-minutes."]}}